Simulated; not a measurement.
{"formula": "Sc6GeTe5", "space_group": "C2/m", "property": "electric field gradients and quadrupole couplings", "method": {"name": "r²SCAN", "program": "dft", "known_error": "In our tests on 74 crystals, 83 quadrupole couplings of various elements lay typically 10% from the measured ones, and within 25% four times in five, though small ones can be far off."}, "notes": ["The gradients are for atoms at rest. Vzz is the tensor's principal value of largest size. A coupling is the size of eQVzz/h, for the isotope's tabulated quadrupole moment Q (Stone, IAEA, INDC(NDS)-0833, 2021). A site's number counts its element's sites in the structure's order.", "Spin–orbit coupling is left out, which can move the gradients at and beside Te. In our tests it moved some heavy elements' by next to nothing, and Bi's in Bi₂Se₃ by over half."], "caution": "Some of these results are doubtful; see the notes after them.", "values": {"sites": {"Sc1": {"Vzz_1e21_V_per_m2": -1.72, "asymmetry": 0.13, "Vzz_axis": "towards a neighbouring Ge", "isotope": "45Sc", "quadrupole_coupling_size_MHz": 9.16, "highest_NQR_line_MHz": 1.96}, "Sc2": {"Vzz_1e21_V_per_m2": -1.77, "asymmetry": 0.1, "Vzz_axis": "towards a neighbouring Ge", "isotope": "45Sc", "quadrupole_coupling_size_MHz": 9.42, "highest_NQR_line_MHz": 2.02}, "Ge": {"Vzz_1e21_V_per_m2": 0.38, "asymmetry": 0.79, "isotope": "73Ge", "quadrupole_coupling_size_MHz": 1.8, "highest_NQR_line_MHz": 0.284}, "Te1": {"Vzz_1e21_V_per_m2": 6.07, "asymmetry": 0.74}, "Te2": {"Vzz_1e21_V_per_m2": -2.3, "asymmetry": 0.03}, "Te3": {"Vzz_1e21_V_per_m2": -3.86, "asymmetry": 0.29}}}, "structure": {"cell": {"a": 7.162, "b": 12.394, "c": 7.142, "beta": 109.48}, "sites": [["Sc", "4i", 0.222, 0, 0.7648], ["Sc", "8j", 0.2266, 0.1512, 0.2292], ["Ge", "2a", 0, 0, 0], ["Te", "2d", 0, 0.5, 0.5], ["Te", "4g", 0, 0.335, 0], ["Te", "4h", 0, 0.1746, 0.5]], "relaxed_in": "r²SCAN", "starting_structure": "a calculated one from the Alexandria database"}, "ground_state": {"method": "r²SCAN", "program": "dft", "energy_above_hull_meV_per_atom": 14, "magnetic_order": "none"}, "notes_on_the_results": {"notes": ["At Ge, Te1, Te2 and Te3, a coarser mesh of k-points may change the gradient by up to a quarter, or by 0.04 × 10²¹ V/m² where it is small."]}, "run_times": {"this_property": ["r²SCAN single point with electric field gradients, 2 runs (12 atoms): 13 s (288 k-points) and 28 s (9×9×9 k-mesh) on 16 vCPUs (AMD EPYC)."]}}